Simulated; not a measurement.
{"formula": "BaSrCa2Pt", "space_group": "P4/mmm", "property": "plasma frequency and Fermi velocity", "method": {"name": "r²SCAN", "program": "The DFT code and BoltzTraP2 26.3.1", "known_error": "In our tests on 28 metals, its plasma frequencies missed the measured ones by 13% in the median and were mostly too high, most of all in the magnets Fe and FeSn, at 1.7 and 2.6 times the measured."}, "notes": ["BoltzTraP2 interpolated the bands from 112 irreducible k-points. The sums over the Fermi surface are at 300 K, without spin–orbit coupling. The plasma frequency is Drude's, unscreened. All electrons are taken to have one mean free path λ, which isn't calculated. Correlations that make electrons heavier are left out."], "structure": {"cell": {"a": 5.789, "c": 6.18}, "sites": [["Ba", "1a", 0, 0, 0], ["Sr", "1c", 0.5, 0.5, 0], ["Ca", "2e", 0, 0.5, 0.5], ["Pt", "1b", 0, 0, 0.5]], "relaxed_in": "r²SCAN", "starting_structure": "a calculated one from the Alexandria database"}, "values": {"plasma_frequency_eV": 3.02, "rms_fermi_velocity_1e5_m_per_s": 4.9, "resistivity_times_mean_free_path_1e-16_ohm_m2": 27.8, "lowest_plasma_frequency_eV": 2.97, "highest_plasma_frequency_eV": 3.1, "resistivity_times_mean_free_path_along_best_axis_1e-16_ohm_m2": 25.4, "resistivity_times_mean_free_path_along_worst_axis_1e-16_ohm_m2": 29.2}, "ground_state": {"method": "r²SCAN", "program": "dft", "energy_above_hull_meV_per_atom": 67, "magnetic_order": "none"}, "notes_on_the_results": {"notes": ["The plasma frequency is 2.97 eV in the ab plane and 3.10 along c, with a root mean square of 3.02. On their own k-mesh, these sums have 0.60 states per eV and atom at the Fermi level.", "The resistivity times λ is 29.2 × 10⁻¹⁶ Ω m² in the ab plane and 25.4 along c, with a harmonic mean of 27.8."]}, "run_times": {"this_property": ["r²SCAN single point with band energies, 2 runs (5 atoms, 200 k-points): 6 s (bands at 45 k-points) and 8 s (bands at 112 k-points) on 4 vCPUs (AMD EPYC).", "r²SCAN single point with band energies (5 atoms, 200 k-points, bands at 320 k-points): 5 s on 16 vCPUs (AMD EPYC).", "BoltzTraP2, band interpolation and Boltzmann transport, 2 runs (5 atoms): 2 s (3 bands, 45 irreducible k-points) and 2 s (4 bands, 112 irreducible k-points) on 4 vCPUs (AMD EPYC).", "Together these used 2.5 vCPU-minutes."]}}